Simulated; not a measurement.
{"formula": "V3Si", "space_group": "Pm-3n", "property": "relaxed structure and ground state", "method": {"name": "SCAN", "program": "VASP 6.6.1", "in_general": "The crystal is relaxed with density functional theory in VASP, a plane-wave PAW code, using SCAN, a meta-GGA functional, with spin. DFT starts from a learned potential's guess (PET-MAD or PET-OMat) where that lies near the starting structure, and from the starting structure too where the guess goes far. A few collinear magnetic orders are tried wherever a moment survives, and the relaxation keeps the starting symmetry unless such an order lowers it. All this is at 0 K, for perfectly ordered crystals, without zero-point energy, spin–orbit coupling, a Hubbard U or long-range dispersion forces. VASP gives the energies, forces and stresses, and our own optimiser moves the atoms and the cell, with the stress corrected for the finite cutoff."}, "caution": "Some of these results are doubtful; see the notes after them.", "values": {"volume_Å3_per_atom": 12.74, "density_g_per_cm3": 5.9, "formation_energy_eV_per_atom": -0.482, "band_gap_eV": 0.0, "magnetic_order": "ferromagnetic", "net_spin_moment_μB_per_formula_unit": 0.83, "largest_atomic_spin_moment_μB": 0.2}, "structure": {"cell": {"a": 4.671}, "sites": [["V", "6c", 0.25, 0, 0.5], ["Si", "2a", 0, 0, 0]], "relaxed_in": "SCAN", "starting_structure": "a measured one from the Crystallography Open Database", "before_relaxation": {"space_group": "Pm-3n", "cell": {"a": 4.732}, "sites": [["V", "6c", 0.25, 0, 0.5], ["Si", "2a", 0, 0, 0]]}}, "measured": ["Measured at an unlisted temperature: a = 4.732 Å (Kitchingman et al., Journal of Applied Crystallography 12, 473, 1979; COD 2300555). The relaxed volume is 3.8% smaller."], "notes_on_the_results": {"notes": ["Relaxed V₃Si: space group Pm-3n, 8 atoms in the primitive cell, 12.74 Å³ per atom, 5.90 g/cm³", "Neighbours: V has 10 V (2 at 2.34 and 8 at 2.86 Å) and 4 Si at 2.61 Å. Si has 12 V at 2.61 Å [icosahedron].", "Formation energy: −0.482 eV per atom, from bcc V (space group Im-3m, ferromagnetic in SCAN, unlike the real metal) and Si (space group Fd-3m).", "Magnetism: ferromagnetic, with a net moment of 0.83 μB per formula unit (μ₀M = 0.189 T). The moments within atomic spheres, whose radii are about 0.4 of each atom's shortest bond and so grow with it, are V 0.20 μB. DFT often gives a metal weak moments that the real one lacks, so these may not be real.", "This is the lowest state found from ten collinear starts. On the structure relaxed from parallel spins, rougher runs with fewer k-points give the states these energies in meV per V, by the share of V–V pairs that are opposed: parallel, 0; no moments, +4.7; all at 2.34 Å (0.4 μB on only 1/3 of the V), +5.6. With the full k-points, and relaxed only where that promised a gain, the best other state lies 4.9 meV per V higher.", "Band gap (SCAN): none, so it is a metal. The density of states at the Fermi level, averaged over about 0.1 eV, is 1.15 per eV per atom. Its spin polarisation is 41%, in favour of the minority spin."]}, "run_times": {"this_calculation": ["VASP, SCAN single point, 11 runs: from 84 s (8 atoms, 54 k-points, spin-polarised, light settings) to 26 min (16 atoms, 128 k-points, spin-polarised, light settings) on 4 vCPUs (AMD EPYC), summing to 1.7 h.", "VASP, SCAN single point, 2 runs (16 atoms, 128 k-points, spin-polarised, light settings): 7.7 to 17 min each on 16 vCPUs (AMD EPYC).", "The learned potential PET-OMat, finite-difference Hessian to precondition DFT's relaxation (8 atoms): 5 s on 4 vCPUs (AMD EPYC).", "VASP, SCAN relaxation (8 atoms, 256 k-points, spin-polarised, 3 steps): 4.5 min on 16 vCPUs (AMD EPYC).", "VASP, SCAN single point with band energies (8 atoms, 500 k-points, bands at 72 k-points, spin-polarised): 7.1 min on 16 vCPUs (AMD EPYC).", "Together these used 17 vCPU-hours."]}}